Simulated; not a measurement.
{"formula": "K3TlBr4", "space_group": "I4/mmm", "property": "effective masses", "method": {"name": "r²SCAN+rVV10 without spin–orbit coupling or phonons, as the bare bands' conductivity masses, averaged over each edge's carriers at 300 K", "program": "The DFT code and BoltzTraP2 26.3.1", "known_error": "Without spin–orbit coupling, masses in compounds of Tl, Pb, Bi, Po or At can be far off, and in our tests on two lead chalcogenides were about four times the measured ones or more."}, "notes": ["A carrier's mass is the harmonic mean over directions.", "The distance to the next band is the least at one k-point, among the states within 0.1 eV of the edge.", "Spin–orbit coupling on its heavy atoms can change the masses markedly.", "Values are capped at 50 mₑ. A heavier mass is only rough, and the interpolation's noise can make it far too light.", "Coordinates of k are in the reciprocal axes of the conventional cell.", "The remaining notes are on the crystal's structure and ground state.", "Without spin–orbit coupling, the gap in r²SCAN+rVV10 of a halide of Tl or Pb is typically about 10% too narrow.", "With spin–orbit coupling a gap in r²SCAN+rVV10 is usually too narrow, so it needn't be nearer the real one than the gap without."], "structure": {"cell": {"a": 6.555, "c": 13.122}, "sites": [["K", "2a", 0, 0, 0], ["K", "4d", 0, 0.5, 0.25], ["Tl", "2b", 0, 0, 0.5], ["Br", "4c", 0, 0.5, 0], ["Br", "4e", 0, 0, 0.2472]], "relaxed_in": "r²SCAN+rVV10", "starting_structure": "a calculated one from the Alexandria database"}, "values": {"electron_mass_mₑ": 0.5, "electron_masses_by_direction_mₑ": {"in the ab plane": 0.36, "along c": 2.1}, "electron_density_of_states_mass_mₑ": 0.93, "effective_density_of_conduction_states_at_300_K_per_cm3": 2.3e+19, "conduction_bottom_at": "zone-boundary point k = (0.5, 0.5, 0)", "distance_to_the_next_conduction_band_eV": 0.05, "hole_mass_mₑ": 0.55, "hole_masses_by_direction_mₑ": {"in the ab plane": 0.37, "along c": "over 50"}, "hole_density_of_states_mass_mₑ": 1.5, "effective_density_of_valence_states_at_300_K_per_cm3": 4.7e+19, "valence_top_at": "zone-boundary point k = (0.5, 0.5, 0.5)", "distance_to_the_next_valence_band_eV": 1.41}, "ground_state": {"method": "r²SCAN+rVV10", "program": "dft", "energy_above_hull_meV_per_atom": 7, "magnetic_order": "none"}, "notes_on_the_results": {"notes": ["Holes, whose edge lies at the zone-boundary point k = (0.5, 0.5, 0.5): 0.37 mₑ in the ab plane and 63 along c, with a harmonic mean of 0.55. Their density-of-states mass, with all bands and valleys, is 1.52 mₑ. At the edge's own wavevector, the next band lies 1.51 eV lower. Among the states within 0.1 eV of the edge, that vertical distance falls to about 1.41 eV."]}, "run_times": {"this_property": ["r²SCAN+rVV10 single point with band energies (8 atoms, 32 k-points, bands at 27 k-points): 7 s on 4 vCPUs (AMD EPYC).", "r²SCAN+rVV10 single point with band energies, 5 runs (8 atoms, 32 k-points): from 4 s (bands at 86 k-points) to 16 s (bands at 320 k-points) on 16 vCPUs, summing to 51 s.", "BoltzTraP2, band interpolation and Boltzmann transport (8 atoms, 3 bands, 611 irreducible k-points): 10 s on 4 vCPUs (AMD EPYC).", "Together these used 15 vCPU-minutes."]}}